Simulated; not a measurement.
{"formula": "Ba5Os2O9Br2", "space_group": "P6_3/mmc", "property": "Mössbauer parameters", "of": {"nucleus": "189Os"}, "method": {"name": "r²SCAN", "program": "dft", "known_error": "These runs use the DFT code's usual PAW data, as the ground state did."}, "notes": ["The parameters are for atoms at rest. Velocities are for the γ ray of 36.2 keV. The coupling is eQVzz, for the ground level's tabulated quadrupole moment Q of +860 mb (Stone, IAEA, INDC(NDS)-0833, 2021).", "The hyperfine field rests on the calculated magnetic order, leaves out its orbital and dipolar parts, which can be as large, and isn't given as a value. It has hardly been tested at this nucleus, and may be several times off.", "The isomer shift is against a source of ¹⁸⁹Ir, from the density at the nucleus by a straight line that is fitted to the measured shifts of 5 sites. So few sites, none of them in an alloy, make the known error itself unsure, and three of them are complex ions, which we calculated in salts of our own choice. We haven't compared this nucleus's calculated couplings with measured ones.", "Spin–orbit coupling is left out, which can move the gradients at and beside Os. In our tests it moved some heavy elements' by next to nothing, and Bi's in Bi₂Se₃ by over half.", "The gradients are those of the magnetic state, whose order, uneven filling of the orbitals or slight distortion can give a site a gradient or an asymmetry that the structure's symmetry forbids.", "The gradient at Os depends on how its open d shell is filled, which spin–orbit coupling, left out here, can change. In our tests on four salts of Fe with nearly degenerate d orbitals, the splittings were mostly 1.6 to 3 times too large.", "The remaining notes are on the crystal's structure and ground state.", "With spin–orbit coupling a gap in r²SCAN is usually too narrow, so it needn't be nearer the real one than the gap without.", "The magnetic orders were compared without spin–orbit coupling, which is strong on Os, and can change which is lowest.", "r²SCAN can choose the wrong magnetic order, or give one to a crystal that really has none."], "caution": "The crystal's structure or ground state is in some doubt; see the notes after the results.", "values": {"sites": {"Os": {"isomer_shift_mm_per_s": -0.3, "quadrupole_coupling_mm_per_s": 2.73, "Vzz_1e21_V_per_m2": 3.83, "asymmetry": 0.05, "Vzz_axis": "along c", "contact_hyperfine_field_T": null}}}, "structure": {"cell": {"a": 5.889, "c": 25.6}, "sites": [["Ba", "2c", "1/3", "2/3", 0.25], ["Ba", "4f", "1/3", "2/3", 0.089], ["Ba", "4f", "1/3", "2/3", 0.672], ["Os", "4e", 0, 0, 0.1995], ["O", "6h", 0.8413, 0.6826, 0.25], ["O", "12k", 0.1578, 0.3156, 0.1603], ["Br", "4f", "1/3", "2/3", 0.5449]], "relaxed_in": "r²SCAN", "starting_structure": "a guess, made by putting other elements into another crystal's structure, and relaxing or resizing it with learned potentials"}, "ground_state": {"method": "r²SCAN", "program": "dft", "energy_above_hull_meV_per_atom": 0, "magnetic_order": "antiferromagnetic"}, "notes_on_the_results": {"notes": ["At Os the calculation gives a contact hyperfine field of size 77.2 T.", "By Löwdin's projections in the DFT code, Os's d orbitals hold 5.80 electrons, and dxy + dx²−y² − (dxz + dyz)/2 − dz² is +0.02, with z along the axis of Vzz. These counts move charge from anions to cations, so they compare only between sites with like neighbours, and to about 0.03 electron. A positive imbalance makes Vzz more positive, but uneven p orbitals, which aren't counted, often outweigh it.", "The remaining notes are on the crystal's structure and ground state.", "The ground state's band edges weren't searched for again with spin–orbit coupling, so its gap with that may be too wide.", "Without a U, the gap in r²SCAN of a compound with moments on an open d shell can be several times too narrow."]}, "run_times": {"this_property": ["r²SCAN single point with electric field gradients (72 atoms, 30 k-points, spin-polarised): 64 s on 16 vCPUs (Intel Xeon).", "r²SCAN single point (72 atoms, 30 k-points, spin-polarised): 8.5 min on 16 vCPUs (Intel Xeon).", "Together these used 2.6 vCPU-hours."]}}